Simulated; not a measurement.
{"step": "SiH3N(CH3)2* → SiH2N(CH3)2* + H*", "covered_by": "CH2CHCH2*, 7 in the cell, or 6.3 a nm²", "face": "CoSi₂(111)", "about": "Part of a network of reactions for the thermal atomic layer deposition of CoSi2 on itself. The slab was cut from the crystal at rev-vdW-DF2's lattice (a = 5.349 Å), and is 10.7 Å thick, with its lowest 50% of atoms held and Si outermost. In rev-vdW-DF2 it had the lowest surface energy of 18 endings of 9 low-index faces that aren't polar, each in its smallest cell, at chemical potentials midway between those of the film's equilibria with its two neighbouring solids. In rev-vdW-DF2's tests of this slab with Cl, CO and an adatom, a finer k-mesh than the energies' moved an energy of adsorption by up to 0.02 eV (1.6%), a wider cell (where the site was the same) by 0.01 eV (1.2%), and more held layers by 0.09 eV (7.5%), where the percentages are of those energies' mean size.", "method": "Plane-wave PAW DFT in our DFT code. rev-vdW-DF2 made the structures and vibrations, from starts that learned potentials proposed, and r²SCAN+rVV10, optB88-vdW and RPBE are single points on those structures. optB88-vdW is close kin to rev-vdW-DF2, so their agreement shows little. RPBE has no dispersion, so it binds large fragments too weakly, to the slab and to each other. A star marks what is adsorbed. Energies are electronic, with no zero-point energy unless they say so. PET-MAD ran with D3 dispersion. The slab is Co36Si72, with its lowest 54 atoms held, in a cell of 1.12 nm² by 32.5 Å, with a dipole correction. Its k-mesh is 2×2 shifted for structures and 3×3 shifted for energies, which are extrapolated from a Gaussian smearing of 0.2 eV. Each energy had a search for lower electronic states. rev-vdW-DF2's also tested for a magnet, and the other methods have spin only where it found one. In a bond or a structure the slab's atoms are marked (s) and the layer's (l), and z is from the slab's highest atom under the layer alone. Atoms count as bonded within 1.22 times the sum of their covalent radii plus 0.1 Å, and hollows of different stacking aren't told apart. Wavenumbers are with the slab held still, so by the reduced mass the stretch of a bond to one of its atoms is too low, by up to about half where that atom is much the lighter. The layer is held still too, so the stretch of a heavy atom's bond to one of its light atoms can be several times too low. The layer's copies are spectators, and whatever the equation names is added to them. Every structure has that same count, which stay whole on the slab but are arranged anew, and its energy is taken against the layer alone, as its own search arranged it, which needn't be the lowest way. What is added can squeeze the spectators into the rest of a small cell, which can cost more than on a wide face at this coverage. Only a metal atom that is added, bare or in a complex, may bond to spectators, and not if one of its ligands is their like. Any other bond to one counts as another species, and so as another step. Whether such a layer would form, or last at a process's temperature, isn't tested here. Each reactant and product is at its lowest found, in a cell of its own with the whole layer. But SiH3N(CH3)2* was sought by landing the free molecule, so a lower form may lie behind a barrier. A path may pass through such a form, and the values still count from the given one.", "the_layer_alone_in_rev-vdW-DF2": {"copies_by_their_bonds": {"C to 1 Si": 5, "C to 1 Co; C to 1 Si (×2)": 2}, "it_rebuilds_the_face": "It moves atoms of the slab by up to about 0.9 Å."}, "search": "The learned potential PET-MAD began 18 scans and 40 guesses with the bonds half made, tried tops in 64 further arrangements of the spectators, and refined the lowest. A further search put DFT's top on the clean face among the spectators. DFT tried only the lowest few paths, and a lower one may exist. Moves between sites, of the spectators too, are taken to be faster than the step.", "known_errors": ["Against 15 barriers of small molecules on Ru, Rh, Ir and NiAl, derived from measurements (three are those of functionals that match molecular beams, one of them RPBE), the mean absolute error was 0.41 eV (46% of the mean size) in rev-vdW-DF2, 0.50 (55%) in r²SCAN+rVV10, 0.35 (39%) in optB88-vdW and 0.16 (18%) in RPBE. On average rev-vdW-DF2 put the 7 from the gas 0.56 eV (77%) too low, the 5 splittings on the surface 0.29 eV (31%) too low and the 3 recombinations 0.28 eV (22%) too high. In rev-vdW-DF2, 29 differences between them of over 0.2 eV (0.87 on average) were 58% off, and 86% had the right sign. So rev-vdW-DF2 missed our pass mark (0.2 eV and 25%, with differences under 50% off and 85% right in sign). RPBE met it. Trends between faces are barely tested. No measured case had a halogen, a precursor or a large ligand, or was on Mo or a silicide.", "That check is of clean faces. Among spectators only two values were checked, water's binding among O on Ru and CO's barrier to burning among O on Rh (with 0.44 of a layer, against the measured 0.5), and the mean absolute error was 0.18 eV (20% of the mean size) in rev-vdW-DF2, 0.33 (37%) in r²SCAN+rVV10, 0.18 (21%) in optB88-vdW and 0.27 (30%) in RPBE. These are too few for a pass.", "A lower arrangement may exist. A fragment that is no step's reactant has seldom had such a start.", "Of 161 random states and tops on covered faces, a search twice as long from another seed found one lower by over 0.1 eV for 29 (18%), by 1.12 eV at most, and only a higher one for 25. It found one for 1 of the 2 that had none.", "In 14 random cases with no spin in the narrower cells, VASP's r²SCAN+rVV10 gave the saddles' heights over their two ends within 0.008 eV of this program's on average (1.0% of their mean size), and 0.04 eV at worst."], "outcome": "On the lowest proposed path DFT found no saddle, and its products relaxed straight back to the reactants. The path may rise further, so the barrier is a lower bound for it. The top is no stationary point: DFT relaxed it with its reacting coordinates held where PET-MAD's path was highest, and with springs on any other bond within the adsorbate that was about to part.", "top_above_the_reactants_eV": {"covered": {"rev-vdW-DF2": 1.81, "r²SCAN+rVV10": 1.92, "optB88-vdW": 1.81, "RPBE": 2.6, "range": "0.79 eV, 39% of their mean size (0.11 eV without RPBE)"}, "clean": {"rev-vdW-DF2": 0.42, "r²SCAN+rVV10": 0.33, "optB88-vdW": 0.49, "RPBE": 0.5}}, "top_above_the_free_molecule_eV": {"covered": {"rev-vdW-DF2": 1.41, "r²SCAN+rVV10": 1.52, "optB88-vdW": 1.24, "RPBE": 2.81, "range": "1.57 eV, 90% of their mean size (0.28 eV without RPBE)", "signs": "agree"}, "clean": {"rev-vdW-DF2": -0.58, "r²SCAN+rVV10": -0.82, "optB88-vdW": -0.54, "RPBE": 0.57}}, "rates": {"about": "By transition-state theory, at kT/h over the highest in free energy of the top and the two sides, with no tunnelling, diffusion or count of equivalent paths. Where two fragments meet, a constant is per site, and is to be multiplied by both coverages. The adsorbate's atoms vibrate harmonically on a rigid slab, with imaginary modes and those under 50 cm⁻¹ raised to that, which understates the entropy of what is loosely bound. They leave out the layer's own vibrations and the entropy of its arrangements. The products apart have no energy here, so no rise to them is counted.", "°C": [200, 300, 400], "forward": {"rev-vdW-DF2_zero_point_change_to_the_top_eV": 0.0, "rev-vdW-DF2_prefactor_over_the_top_at_300_°C_per_s": "4.8e+10", "log10_rate_constant_per_s": {"rev-vdW-DF2": [-8.6, -5.3, -2.9], "r²SCAN+rVV10": [-9.8, -6.2, -3.7], "optB88-vdW": [-8.6, -5.2, -2.9], "RPBE": [-17.0, -12.2, -8.9], "range": [8.4, 7.0, 6.0], "range_without_RPBE": [1.2, 1.0, 0.8]}}, "from_the_gas": {"about": "Of an ideal gas that is trapped at every collision, and then either leaves or takes this step, on 15 sites a nm². It assumes a free way to where the path begins, which may be a ready hole in the layer, so the real chance may be orders of magnitude lower.", "collisions_per_site_and_s_at_10_Pa": [9300.0, 8500.0, 7800.0], "log10_chance_per_collision_if_the_way_in_is_free": {"rev-vdW-DF2": [-21.2, -18.4, -16.4], "r²SCAN+rVV10": [-22.4, -19.4, -17.2], "optB88-vdW": [-19.4, -16.9, -15.2], "RPBE": [-36.2, -30.8, -27.0], "range": [16.8, 13.9, 11.8], "range_without_RPBE": [3.0, 2.5, 2.0]}}}, "in_rev-vdW-DF2": {"apart": {"SiH3N(CH3)2*": "it lies clear of the slab", "H*": "H to 1 Co"}, "along_the_path": {"before": {"eV_against_the_top_on_the_structures_mesh": -1.73, "parting_Si10–H12_Å": 1.5, "bonded": "it lies clear of the slab"}, "top": {"eV_against_the_top_on_the_structures_mesh": 0.0, "parting_Si10–H12_Å": 2.56, "bonded": "H to 1 Si"}}, "at_the_top": {"bonds_to_the_slab_Å": {"H12–Si(s)": [1.56]}, "own_bonds_Å": {"C1–N5": 1.46, "N5–C6": 1.46, "N5–Si10": 1.71, "Si10–H11": 1.49, "Si10–H13": 1.49}, "bader_charge_e": -0.23, "bader_charges_e": {"C1": 0.33, "N5": -1.44, "C6": 0.34, "Si10": 2.26}, "work_function_eV": {"the_layer_alone": 4.17, "with_it": 3.47}, "wavenumbers_cm-1": "45 81 93 117 135 151 193 228 286 307 370 379 628 675 744 756 848 982 990 1051 1079 1128 1167 1277 1402 1421 1426 1435 1448 1472 1526 2123 2187 2905 2908 2953 2962 3036 3049", "to_the_nearest_spectators_Å": ["H12–H(l) 1.89", "Si10–H(l) 2.16", "H4–H(l) 2.17"], "structure_Å": "C1 0.00 0.00 5.07; H2 -0.33 0.00 6.13; H3 -0.83 -0.34 4.45; H4 0.24 1.04 4.79; N5 1.16 -0.87 4.91; C6 2.31 -0.47 5.70; H7 2.67 0.53 5.42; H8 2.03 -0.45 6.77; H9 3.13 -1.18 5.56; Si10 1.18 -2.21 3.85; H11 -0.13 -2.92 3.99; H12 1.67 -1.41 1.47; H13 2.41 -3.00 4.12; Si(s) 1.13 -1.22 0.02; H(l) 3.37 -2.22 1.63; H(l) 0.89 -2.96 1.85; H(l) 1.67 2.66 4.89"}}, "notes": ["SiH3N(CH3)2* is bound differently on the clean face (N to 1 Si), so the two faces' values are of unlike states.", "On the clean face, the saddle's mode hardly changes the reacting Si–H distance, so it's mainly another motion, such as a turn, a slide or an approach to the slab.", "In RPBE the reactant lies above the free molecule at this structure, so barriers and rates from that state mean little there."], "notes_on_the_results": {"doubts": ["SiH3N(CH3)2*, with the layer, moves an atom of the slab by about 0.92 Å, so it doesn't simply lie on the face as that was cut.", "H*, with the layer, moves an atom of the slab by about 0.91 Å, so it doesn't simply lie on the face as that was cut.", "The top, with the layer, moves an atom of the slab by about 0.9 Å, so it doesn't simply lie on the face as that was cut."]}, "run_times": ["a search for a fragment's layers with the learned potential PET-MAD (196 atoms): 9,457 s on 16 vCPUs (AMD EPYC).", "anneals by molecular dynamics, and relaxations with a learned potential, and not DFT (164 atoms): 122 s on one shared H100.", "relaxations with a learned potential, and not DFT (164 atoms): 2 s on one shared H100.", "rev-vdW-DF2 relaxation of a slab in our DFT code, 5 runs (164 atoms): 166 to 480 s each on 16 vCPUs (AMD EPYC, Intel Xeon).", "rev-vdW-DF2 single point on a slab in our DFT code, with a search for lower electronic states, 4 runs (164 to 177 atoms): 71 to 555 s each on 16 vCPUs (AMD EPYC, Intel Xeon).", "a search for a fragment's poses with the learned potential PET-MAD (121 atoms): 1,353 s on 16 vCPUs (AMD EPYC).", "a search for a step's saddles with the learned potential PET-MAD, 3 runs (121 to 177 atoms): 1,899 to 4,405 s each on 16 vCPUs (AMD EPYC, Intel Xeon).", "a search for a fragment's poses among spectators with the learned potential PET-MAD (177 atoms): 3,373 s on 16 vCPUs (Intel Xeon).", "rev-vdW-DF2 search for a saddle and its ends in our DFT code, with the learned potential PET-MAD choosing the steps (177 atoms): 6,440 s on 16 vCPUs (Intel Xeon).", "r²SCAN+rVV10 single point on a slab in our DFT code, with a search for lower electronic states, 2 runs (164 to 177 atoms): 265 to 331 s each on 16 vCPUs (AMD EPYC).", "optB88-vdW single point on a slab in our DFT code, with a search for lower electronic states, 2 runs (164 to 177 atoms): 139 to 236 s each on 16 vCPUs (AMD EPYC, Intel Xeon).", "RPBE single point on a slab in our DFT code, with a search for lower electronic states, 2 runs (164 to 177 atoms): 75 to 313 s each on 16 vCPUs (Intel Xeon).", "rev-vdW-DF2 force constants of an adsorbate by finite differences in our DFT code, 3 runs (177 atoms): 443 to 914 s each on 16 vCPUs (AMD EPYC, Intel Xeon)."]}